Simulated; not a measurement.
{"formula": "Na4SnS4", "space_group": "P-42_1c", "property": "Seebeck coefficient against doping and temperature", "of": {"carriers": "electrons"}, "method": {"name": "Boltzmann equation at a constant relaxation time, on r²SCAN's bands with spin–orbit coupling", "program": "The DFT code and BoltzTraP2 26.3.1", "known_error": "In our only tests with gaps over 1 eV in r²SCAN, on three oxides and TiCoSb, whose gaps reach 2.2 eV, it fell short of all 14 measured coefficients, typically by a third."}, "notes": ["BoltzTraP2 interpolated the bands from 59 k-points that symmetry leaves distinct, and misses further points near the edges by about 2 meV.", "Each mass is that of one parabolic band with as many electrons and the same conductivity or Seebeck coefficient.", "The values without an axis are for grains of all orientations side by side.", "While one sign of carrier conducts, the coefficient depends on how the relaxation time changes with energy, and not on its length. The second set of values has scattering in proportion to the density of states, which in doped crystals missed measurements by more, nearly always falling short, and sometimes had the wrong sign.", "The highest power factor is sought among the dopings of 10¹⁷ to 10²¹ per cm³ that give the coefficient the carriers' own sign, and leave the Fermi level within 0.5 eV of the gap.", "Doping only moves the Fermi level in the static crystal's bands, which is crude at 10²¹ per cm³. Phonon drag and polarons are left out, and whether the crystal can be so doped or so heated isn't calculated.", "The remaining notes are on the crystal's structure and ground state.", "The gap in r²SCAN is typically 20 to 30% too narrow, by our tests."], "caution": "Some of these results are doubtful; see the notes after them.", "structure": {"cell": {"a": 7.827, "c": 6.965}, "sites": [["Na", "8e", 0.0925, 0.303, 0.4702], ["Sn", "2a", 0, 0, 0], ["S", "8e", 0.0943, 0.7605, 0.8107]], "relaxed_in": "r²SCAN", "starting_structure": "a calculated one from the Materials Project"}, "values": {"net_doping_per_cm3": [1e+18, 1e+19, 1e+20, 1e+21], "seebeck_coefficient_microvolt_per_K": {"300 K": [-362, -177, -52, null], "600 K": [-454, -261, -99, null], "900 K": [-512, -316, -142, -43]}, "seebeck_coefficient_with_scattering_by_density_of_states_microvolt_per_K": {"300 K": [-309, -131, -23, null], "600 K": [-397, -206, -50, null], "900 K": [-450, -254, -79, 62]}, "seebeck_coefficient_by_axis_microvolt_per_K": {"a": {"300 K": [-363, -177, -53, null], "600 K": [-456, -262, -102, null], "900 K": [-515, -320, -146, -54]}, "c": {"300 K": [-361, -175, -50, null], "600 K": [-451, -257, -94, null], "900 K": [-504, -308, -130, -1]}}, "conductivity_over_relaxation_time_1e18_per_ohm_m_s": {"300 K": [0.074, 0.73, 6.1, null], "600 K": [0.068, 0.67, 5.8, null], "900 K": [0.059, 0.58, 5.0, 19]}, "conductivity_over_relaxation_time_by_axis_1e18_per_ohm_m_s": {"a": {"300 K": [0.077, 0.75, 6.4, null], "600 K": [0.071, 0.7, 6.1, null], "900 K": [0.062, 0.61, 5.3, 22]}, "c": {"300 K": [0.069, 0.67, 5.5, null], "600 K": [0.062, 0.61, 5.1, null], "900 K": [0.053, 0.52, 4.3, 12]}}, "fermi_level_above_the_conduction_band_bottom_eV": {"300 K": [-0.04, 0.03, 0.19, null], "600 K": [-0.14, -0.02, 0.18, null], "900 K": [-0.27, -0.09, 0.14, 0.47]}, "conductivity_mass_in_electron_masses": {"300 K": [0.38, 0.39, 0.46, null], "600 K": [0.41, 0.42, 0.49, null], "900 K": [0.48, 0.48, 0.57, 1.5]}, "seebeck_mass_in_electron_masses": {"300 K": [0.36, 0.36, 0.38, null], "600 K": [0.37, 0.37, 0.39, null], "900 K": [0.39, 0.39, 0.4, 0.48]}, "highest_power_factor_over_relaxation_time_1e10_W_per_m_K2_s": {"300 K": 2.4, "600 K": 6.2, "900 K": 10}, "doping_at_that_power_factor_per_cm3": {"300 K": 2e+19, "600 K": 5e+19, "900 K": 8e+19}, "seebeck_coefficient_at_that_power_factor_microvolt_per_K": {"300 K": -139, "600 K": -143, "900 K": -154}, "gap_of_these_bands_eV": 2.64}, "ground_state": {"method": "r²SCAN", "program": "dft", "energy_above_hull_meV_per_atom": 0, "magnetic_order": "none"}, "notes_on_the_results": {"notes": ["The bands have a gap of 2.64 eV, against a gap of 2.64 eV without spin–orbit coupling.", "Within 0.3 eV of their bottom, the conduction bands have minima at Γ (one valley).", "A null Seebeck coefficient at one doping is where the Fermi level would lie over 0.5 eV beyond the gap, which wasn't calculated."]}, "run_times": {"this_property": ["r²SCAN+SOC single point with band energies (18 atoms, 24 k-points, bands at 18 k-points): 71 s on 4 vCPUs (Intel Xeon 6975P-C).", "r²SCAN+SOC single point with band energies, 2 runs (18 atoms, 24 k-points): 34 s (bands at 17 k-points) and 40 s (bands at 52 k-points) on 16 vCPUs.", "BoltzTraP2, band interpolation and Boltzmann transport (18 atoms, 28 bands, 59 irreducible k-points): 6 s on 4 vCPUs (AMD EPYC).", "BoltzTraP2, band interpolation and search for valleys (18 atoms, 28 bands, 59 irreducible k-points): 3 s on 4 vCPUs (AMD EPYC).", "Together these used 25 vCPU-minutes."]}}